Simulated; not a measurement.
{"formula": "YPdZn4", "space_group": "F-43m", "property": "Bader charges", "method": {"name": "r²SCAN, with Bader's analysis of the density", "program": "our DFT code", "known_error": "In our tests on over 100 crystals, our DFT code's and VASP's mean charges of an element differed by 0.01 e in the median, and by about 0.3 e at most, in perchlorates, where our DFT code's match a calculation with all the electrons."}, "notes": ["A Bader charge is not an oxidation state: in a salt it's usually smaller, and in an alloy it also counts how the atoms share the space.", "Our own script averages the atoms' charges, and gives any maximum of the density on a bond between two like atoms of a non-metal or metalloid to those atoms.", "Electrons between the atoms, as in an electride, count as an atom's unless the density has a maximum there."], "structure": {"cell": {"a": 7.292}, "sites": [["Y", "4a", 0, 0, 0], ["Pd", "4c", 0.25, 0.25, 0.25], ["Zn", "16e", 0.6239, 0.6239, 0.6239]], "relaxed_in": "r²SCAN", "starting_structure": "a calculated one from the Alexandria database"}, "values": {"mean_charges_e": {"Y": 1.64, "Pd": -0.71, "Zn": -0.23}, "mean_basin_volumes_Å3": {"Y": 14.8, "Pd": 21.2, "Zn": 15.2}}, "ground_state": {"method": "r²SCAN", "program": "our DFT code", "energy_above_hull_meV_per_atom": 92, "magnetic_order": "none"}, "run_times": {"this_property": ["Our DFT code, r²SCAN single point with Bader charges (6 atoms, 1,024 k-points): 15 s on 4 vCPUs (Intel Xeon)."]}}